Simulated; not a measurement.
{"formula": "Sc2RuGa2", "space_group": "C2/m", "property": "relaxed structure and formation energy", "method": {"name": "r²SCAN", "program": "dft", "known_error": "On alloys and other crystals with few anions or none in our tests, it missed measured formation enthalpies by 0.05 eV per atom and volumes by 1.5% on average. Its competing phases and elements may have used any of our builds. Put on one zero, their energies agreed within 0.13 meV per atom in nine of ten, but about one magnetic run in fifty ended in another state."}, "notes": ["A learned potential took the relaxation's first steps, and DFT finished it. No distortion of lower symmetry was looked for, except any that an order of spins or orbitals brings, so the crystal may be unstable against one.", "The hull is built from a list of measured and predicted phases of these elements, in the same method. Most of those were relaxed by a learned potential and then loosely by DFT, which in a few left the potential's cell as it was.", "In our tests the cohesive energies of 22 transition metals missed by 0.4 eV per atom on average, and a compound carries its elements' errors in proportion.", "The states at the Fermi level are averaged over about 0.1 eV.", "A label such as Sc1 counts that element's sites, in the structure's order.", "The formation energy is relative to hcp Sc (ferromagnetic in r²SCAN, unlike the real metal; the moments lower that metal by about 40 meV per Sc atom), hcp Ru and α-Ga.", "Our list of phases has no other structure of this formula, so none was compared."], "structure": {"cell": {"a": 10.69, "b": 3.422, "c": 10.737, "beta": 112.99}, "sites": [["Sc", "4i", 0.0037, 0, 0.1781], ["Sc", "4i", 0.1958, 0, 0.6247], ["Ru", "4i", 0.3007, 0, 0.1798], ["Ga", "4i", 0.3621, 0, 0.9583], ["Ga", "4i", 0.4669, 0, 0.6035]], "relaxed_in": "r²SCAN", "before_relaxation": {"source": "a calculated one from the Alexandria database", "space_group": "C2/m", "cell": {"a": 10.421, "b": 3.339, "c": 11.165, "beta": 110.6}, "sites": [["Sc", "4i", 0.0132, 0, 0.1797], ["Sc", "4i", 0.1967, 0, 0.6173], ["Ru", "4i", 0.305, 0, 0.1947], ["Ga", "4i", 0.3491, 0, 0.9661], ["Ga", "4i", 0.4647, 0, 0.6019]]}}, "values": {"formation_energy_eV_per_atom": -0.624, "energy_above_hull_meV_per_atom": 84, "cohesive_energy_eV_per_atom": 4.63, "band_gap_eV": 0.0, "states_at_fermi_level_per_eV_per_atom": 0.39, "unenhanced_sommerfeld_coefficient_mJ_per_K2_per_mol_of_atoms": 0.93, "density_g_per_cm3": 6.07, "volume_Å3_per_atom": 18.08, "magnetic_order": "none", "dimensions_of_bonding": 3, "is_polar": false, "nearest_neighbours_Å": {"Ru–Ga": 2.48, "Ga–Ga": 2.58, "Sc–Ru": 2.7}, "neighbours": {"Sc1": "3 Ru (2 at 2.77 and 1 at 3.17 Å), 6 Ga (2 at 2.82, 2 at 2.83 and 2 at 2.96 Å) and 5 Sc (2 at 3.42, 2 at 3.52 and 1 at 3.54 Å)", "Sc2": "2 Ru at 2.70 Å, 6 Ga at 2.92 to 3.32 Å and 5 Sc (2 at 3.42, 2 at 3.52 and 1 at 3.54 Å)", "Ru": "4 Ga (2 at 2.48, 1 at 2.66 and 1 at 2.70 Å) and 5 Sc (2 at 2.70, 2 at 2.77 and 1 at 3.17 Å)", "Ga1": "3 Ru (2 at 2.48 and 1 at 2.70 Å), 1 Ga at 2.73 Å and 4 Sc (2 at 2.83 and 2 at 2.96 Å)", "Ga2": "1 Ga at 2.58 Å, 1 Ru at 2.66 Å and 7 Sc at 2.82 to 2.99 Å"}, "shortest_distances_of_other_pairs_Å": {"Ru–Ru": 3.42}, "lowest_mixture_of_other_formulas": [{"formula": "Sc2RuGa3", "space_group": "P6_3/mmc", "share_of_atoms": 0.6, "formation_energy_eV_per_atom": -0.709, "structure_is_by_analogy": true}, {"formula": "Sc2RuGa", "space_group": "P4/mmm", "share_of_atoms": 0.4, "formation_energy_eV_per_atom": -0.706, "structure_is_by_analogy": true}], "energy_above_that_mixture_meV_per_atom": 84}, "notes_on_the_results": {"notes": ["No lower state came from starting with parallel or opposed spins."]}, "run_times": {"relaxation_and_ground_state": ["The learned potential PET-MAD, first guess at the structure, which DFT may not use (10 atoms): 10 s on 4 vCPUs (AMD EPYC).", "r²SCAN single point, 3 runs (10 atoms): from 7 s (200 k-points, light settings) to 28 s (64 k-points, spin-polarised) on 4 vCPUs, summing to 54 s.", "r²SCAN single point, 9 runs: from 8 s (10 atoms, 180 k-points, spin-polarised, light settings) to 46 s (20 atoms, 90 k-points, spin-polarised, light settings) on 16 vCPUs (Intel Xeon), summing to 3.5 min.", "r²SCAN relaxation, 3 runs (10 atoms): from 21 s (216 k-points, 10 steps) to 28 s (480 k-points, 5 steps) on 16 vCPUs, summing to 75 s.", "r²SCAN single point with band energies (10 atoms, 288 k-points, bands at 333 k-points): 34 s on 16 vCPUs (Intel Xeon).", "Together these used 89 vCPU-minutes."]}}